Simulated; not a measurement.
{"material": "amorphous Hf₆₀Si₄₀ oxynitride with 50% N", "nominal_atomic_percent": {"Hf": 23.08, "N": 30.77, "O": 30.77, "Si": 15.38}, "how_its_cells_were_made": "The learned potential PET-MAD-S 1.6 cooled 6 melts of about 104 atoms (starting temperature 3900 to 4400 K) at 86 to 96 K/ps, with its pressure corrected to DFT's, to 45% of their starting temperature, and then to 300 K in a few ps. VASP, in r²SCAN+rVV10 without spin, then relaxed each glass's atoms and volume at 0 K. Springs kept the hot anions from pairing. So fast a quench leaves more disorder than a real glass has, and the composition may really crystallise or unmix.", "cell": "Number 5 of 6. One cell's values scatter about the glass's.", "atoms_in_the_cell": {"Hf": 24, "N": 32, "O": 32, "Si": 16}, "structure": {"method": "A learned potential's quench, last relaxed in r²SCAN+rVV10 by our DFT code.", "cubic_cell_side_angstrom": 10.836, "positions_angstrom": {"Hf": [[7.23, 6.09, 2.82], [0.14, 7.27, 9.34], [3.3, 1.57, 6.0], [3.71, 8.63, 5.61], [9.33, 1.67, 5.11], [10.36, 7.27, 4.09], [3.36, 7.71, 9.64], [9.48, 1.59, 1.42], [0.69, 2.92, 7.41], [2.53, 2.0, 9.92], [9.1, 8.22, 1.46], [7.12, 9.37, 4.29], [0.51, 10.24, 6.48], [2.17, 2.5, 2.4], [8.95, 8.29, 7.02], [4.55, 0.26, 2.72], [6.05, 6.54, 6.38], [9.97, 4.28, 9.87], [2.03, 5.87, 6.83], [9.3, 5.1, 6.56], [1.0, 10.16, 1.09], [7.04, 3.28, 0.18], [2.69, 7.82, 2.62], [4.31, 4.45, 5.0]], "N": [[6.29, 0.32, 3.82], [0.73, 8.88, 2.81], [4.84, 2.97, 6.19], [6.25, 10.28, 9.11], [1.9, 7.37, 8.27], [3.33, 5.78, 10.38], [10.74, 8.7, 10.83], [7.49, 4.95, 9.66], [9.24, 6.44, 2.6], [2.64, 8.95, 0.35], [10.23, 3.46, 5.48], [4.52, 8.76, 8.06], [10.7, 0.18, 4.65], [9.03, 3.35, 0.5], [7.15, 7.53, 8.17], [9.05, 8.87, 3.7], [0.49, 5.63, 10.52], [3.6, 0.2, 9.48], [8.51, 1.88, 3.18], [5.1, 9.92, 1.06], [6.64, 2.65, 8.48], [4.04, 6.18, 6.21], [4.93, 0.58, 6.92], [2.2, 3.68, 5.58], [7.0, 8.08, 2.19], [5.9, 7.65, 10.36], [5.72, 2.11, 1.83], [2.87, 0.8, 1.07], [6.38, 4.73, 1.55], [7.27, 4.91, 6.83], [10.27, 9.37, 8.23], [7.64, 1.74, 6.33]], "O": [[6.21, 3.28, 3.92], [10.5, 1.21, 6.97], [0.31, 4.9, 7.6], [0.55, 1.38, 1.99], [10.78, 0.41, 10.43], [7.58, 1.17, 0.31], [2.29, 1.73, 7.76], [8.76, 6.75, 5.5], [0.53, 5.72, 5.12], [4.13, 3.15, 9.83], [10.74, 8.43, 5.87], [5.2, 5.15, 8.48], [2.15, 3.63, 0.71], [3.22, 1.45, 3.88], [8.58, 0.83, 8.83], [4.48, 7.37, 1.9], [8.48, 9.74, 10.39], [2.51, 10.25, 6.16], [7.96, 9.66, 6.06], [2.43, 7.48, 4.61], [6.03, 5.79, 4.44], [3.9, 4.02, 2.96], [5.73, 8.32, 5.35], [8.59, 7.06, 10.67], [2.69, 4.46, 8.12], [1.95, 6.14, 1.91], [0.86, 3.77, 3.16], [9.53, 6.53, 8.12], [9.73, 10.37, 1.89], [3.85, 9.45, 3.72], [9.28, 3.32, 8.05], [0.64, 2.88, 9.46]], "Si": [[6.65, 4.37, 8.28], [5.63, 8.28, 1.19], [10.05, 9.9, 9.81], [3.69, 10.36, 0.2], [6.05, 8.6, 8.89], [4.7, 10.53, 8.32], [5.99, 1.94, 6.86], [7.32, 6.67, 9.77], [1.95, 5.3, 0.5], [6.81, 1.83, 3.24], [0.77, 4.11, 4.71], [5.42, 3.66, 2.46], [7.54, 0.14, 9.9], [8.21, 2.08, 7.89], [3.84, 4.64, 9.24], [10.31, 9.94, 3.44]]}}, "density": {"method": "The volume that VASP's r²SCAN+rVV10 gave after the learned potential's quench.", "known_error": "It was 4% from the measured density (root mean square) in 45 oxide glasses and dense films.", "g_per_cm3": 7.43}, "thermal_conductivity": {"method": "Calculated by the harmonic theory of Allen and Feldman, in r²SCAN+rVV10 without spin, by our plane-wave PAW DFT code. That relaxed the cell's atoms again at its volume, to 0.003 eV/Å, and found its force constants by perturbation theory, at 500 eV and Γ. They were interpolated to 4×4×4 wavevectors, with the long-ranged forces of the Born charges. A mode's diffusivity sums its couplings to the others by the heat flux, and we gave that sum's delta function a Gaussian's standard deviation of 1.3 meV, which is four spacings of the lower half of the modes. The modes have Bose–Einstein statistics, and the structure is frozen at every temperature. Anharmonicity, the long free paths of sound waves, any electrons' heat and a film's interfaces are left out.", "known_error": "It usually reads low, and it failed its check on films. For about 55 bulk oxide glasses at room temperature, it gave a median 0.8 of the measured value, and 0.65 to 1.1 for eight in ten. About a quarter of those were measured as diffusivities, which we multiplied by our own heat capacities. For 19 oxide and nitride films the median was 0.8 too, but that range was 0.5 to 1.6, and it predicted the changes between one laboratory's films no better than assuming none. In–Zn and In–Ga–Zn oxides read 0.45 to 0.75, and no oxide of Hf or Zr could be checked. Other temperatures are nearly unchecked, and the cold values can be much lower still, as Si₃N₄'s was at 100 K.", "cautions": ["Some of these results are doubtful; see the notes after them."], "at_300_k_w_per_m_k": 0.668, "along_x_y_and_z_at_300_k_w_per_m_k": [0.67, 0.678, 0.655], "by_temperature_w_per_m_k": {"100 K": 0.317, "150 K": 0.438, "200 K": 0.535, "250 K": 0.61, "300 K": 0.668, "400 K": 0.745, "500 K": 0.791, "600 K": 0.82}, "notes_on_the_results": {"cautions": ["In this cell, some interpolated modes away from Γ are imaginary, and are left out.", "In this cell, halving or doubling the Gaussian changes the value at 100 K by 11%."]}}, "dielectric_response": {"method": "Perturbation theory in r²SCAN+rVV10 by our DFT code, on a shifted 2×2×2 mesh, with the ions' part from the harmonic modes at Γ. One soft mode can dominate that part in a cell.", "known_error": "These weren't themselves checked against measurements. In 356 oxide cells both constants were a median 2% above those of a method in VASP, whose static constant erred by about 25% against measured oxides. That one was 1.6 to 1.8 times too high for five of nine films with much La or Zr, and only 0.4 to 0.6 of the four highest measured constants, those of Nb₂O₅, SrTa₂O₆, LaLuO₃ and a bismuth borate.", "electronic_dielectric_constant": 4.82, "static_dielectric_constant": 16.8, "mean_born_charges_e": {"Hf": 4.74, "N": -2.79, "O": -2.42, "Si": 3.31}}, "run_times": ["r²SCAN+rVV10 relaxation, perturbation theory with a field and Allen–Feldman sums in our DFT code (104 atoms): 755 s on 16 vCPUs (AMD EPYC)."]}